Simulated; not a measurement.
{"formula": "Ba3Bi2TeO9", "space_group": "P-3c1", "property": "lattice thermal conductivity", "of": {"temperature_K": 300}, "method": {"name": "the phonons' Boltzmann equation by relaxation times, with three-phonon and isotope scattering, and wave-like tunnelling between branches, on forces from r²SCAN", "program": "The DFT code and phono3py 4.13, with our own scripts for the force constants", "known_error": "In our tests near 300 K, some in PBEsol, crystals that were too anharmonic for this method or had imaginary modes came out at 0.3 to 4 times the measured value."}, "notes": ["An element's sites are numbered in the order in which the structure lists them.", "Wavevectors q are in the reciprocal axes of the conventional cell.", "The vibrations are calculated without spin–orbit coupling, which can shift them with such heavy atoms.", "The remaining notes are on the crystal's structure and ground state.", "With spin–orbit coupling a gap in r²SCAN is usually too narrow, so it needn't be nearer the real one than the gap without."], "caution": "Some of these results are doubtful; see the notes after them.", "structure": {"cell": {"a": 6.212, "c": 14.819}, "sites": [["Ba", "2a", 0, 0, 0.25], ["Ba", "4d", "1/3", "2/3", 0.081], ["Bi", "4d", "1/3", "2/3", 0.3324], ["Te", "2b", 0, 0, 0], ["O", "6f", 0.4459, 0, 0.25], ["O", "12g", 0.0759, 0.2857, 0.9248]], "relaxed_in": "r²SCAN", "starting_structure": "a measured one from the Crystallography Open Database"}, "values": {"conductivity_W_per_m_K": null}, "ground_state": {"method": "r²SCAN", "program": "dft", "energy_above_hull_meV_per_atom": 0, "magnetic_order": "none"}, "notes_on_the_results": {"notes": ["The conductivity isn't settled, since the fitted force constants give imaginary phonons, among them a long sound wave of 10i cm⁻¹ at q = (1/12, 1/12, 0) (in the Brillouin zone of P-3c1), with 44% of its kinetic energy on O (35% on O2), 30% on Ba (25% on Ba2) and 22% on Bi, which may be the fit's error or a real instability.", "With the imaginary modes simply left out, phono3py gives 0.75 W/(m K) at 300 K, as a mean over directions, with principal values from 0.60 to 0.82. That is by relaxation times and tunnelling, and without four-phonon scattering. It may be far off, and counts as no value. In our test in DFT, five real crystals with modes of up to 110i cm⁻¹ came out at 0.3 to 1.9 times their measured conductivities.", "Its harmonic spectrum, by frozen waves, leaves it unsettled whether any mode is imaginary. The lowest came out at 6i cm⁻¹ at q = (0, 0, 1/6).", "The remaining notes are on the crystal's structure and ground state.", "Without spin–orbit coupling, a wide gap in r²SCAN of an oxide of Bi is typically within about 10% of the measured edge of absorption."]}, "run_times": {"this_property": ["Drawing of randomly displaced supercells: 2 s on 4 vCPUs (Intel Xeon).", "r²SCAN single point, 52 runs: from 11 s (90 atoms, 2 k-points) to 68 s (150 atoms, 6 k-points) on 16 vCPUs (AMD EPYC), summing to 20 min.", "r²SCAN DFPT permittivity and Born charges with their ground state (30 atoms, 36 k-points, further k-points of its own for the field's response): 38 s on 16 vCPUs (AMD EPYC).", "phono3py, harmonic phonons, after a fit of force constants to given forces (30 atoms, 147 q-points): 90 s on 16 vCPUs (AMD EPYC).", "phono3py, phonon Boltzmann transport by relaxation times with three-phonon scattering, after a fit of force constants to given forces (30 atoms, 147 q-points): 2.3 min on 16 vCPUs (AMD EPYC).", "Together these used 6.5 vCPU-hours."]}}